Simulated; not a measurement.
{"material": "amorphous Ti₀.₇Al₀.₃O₁.₈₅ on Si₃Ge", "family": "amorphous insulators on silicon, germanium and other cubic channels", "design": {"channel": "Si3Ge", "host": "Ti", "guest": "Al", "share": 0.3, "nitrogen": 0}, "what": "one cell of amorphous Ti₀.₇Al₀.₃O₁.₈₅", "formula": "Al12Ti28O74", "method": "Quenched from the melt with the learned potential PET-MAD, which also gave the vibrations, and relaxed with its cell in r²SCAN (our DFT code). The gap with vibrations is from one snapshot, so its difference from the gap at rest is noisy. A gap is at Γ. It passes over one filled level for every 20 anions, and up to as many empty ones that are spread over fewer than ten atoms. The number of empty levels that are passed over is 1 in r²SCAN, 1 in HSE06, and in dielectric-dependent PBE0 1 at rest and 3 in the snapshot. So those four gaps may not all end on the same level. With 1 empty level passed over in each, and the same filled ones, the gaps would be 3.57, 4.79, 5.79 and 5.24 eV. Our DFT code is version 0.2.0, and VASP is version 6.6.1, in our patched build r10. PET-MAD gives forces in two ways, as the gradient of its energy and by a quicker direct prediction, which needn't agree with it. This cell was quenched with the gradient, and the glasses in the method's own check against measurements with the direct forces. The optical permittivity is from r²SCAN in VASP.", "check_against_measurements": {"summary": "This method failed its check, against internal photoemission from one group on 12 channels and photoemission from seven groups on silicon. Between channels, a change in the insulator's conduction edge over the channel's valence edge was 0.68 eV off (root mean square), where 0.5 was allowed and predicting no change gives 0.70. A change of insulator was 0.69 eV off for electrons, against 0.64, and 0.87 for holes, against 0.92. Without silica, both were about twice as far off as predicting no change. Against internal photoemission, the conduction edges of insulators other than silica lay 0.5 eV too low on silicon, on average, and 0.5 eV too high on germanium. Barriers for holes were 0.7 eV too high on average, and Al₂O₃'s and HfO₂'s on silicon 0.9 to 2.3 eV too high. Nine of the alloy channels weren't compared, SiGe among them. The channel's gap, which the barrier for electrons subtracts, is unchecked, as are the density, the permittivity and the bonds.", "properties": {}}, "caveats": ["By our own rule, a cell is partly crystallised if its cations' strongest Bragg peak is over half a perfect crystal's. Glassy ones have 0.15 to 0.4 of it, and some lie between.", "The hybrid's gaps of these glasses can miss those of real films by about 2 eV either way. Silica's is 9.9 eV against a measured 8.9 (Afanas'ev and Stesmans, 2000)."], "quench_ps": 15.0, "partly_crystallised": false, "density_g_cm3": 2.941, "optical_permittivity_zz": 3.668, "gap_ev": {"r2scan": 3.573, "hse06": 4.793, "dielectric_dependent_pbe0": 5.787, "dielectric_dependent_pbe0_with_vibrations": 5.49}, "cations": {"Al": {"anions_around": 4.333, "median_bond_angstrom": 1.791}, "Ti": {"anions_around": 4.893, "median_bond_angstrom": 1.87}}, "largest_force_left_ev_angstrom": 0.051, "structure_from_learned_potential": {"lattice_angstrom": [[11.732, 0.0, 0.0], [0.0, 11.732, 0.0], [0.0, 0.0, 11.732]], "sites_fractional": [["O", 0.0483, 0.7075, 0.7781], ["O", 0.6228, 0.6426, 0.6837], ["O", 0.9946, 0.8919, 0.6647], ["Ti", 0.8928, 0.7681, 0.1964], ["Al", 0.1402, 0.2164, 0.6573], ["O", 0.1839, 0.882, 0.5163], ["O", 0.7588, 0.3947, 0.0422], ["Ti", 0.371, 0.4523, 0.2734], ["Ti", 0.607, 0.8157, 0.3349], ["O", 0.9917, 0.2333, 0.6168], ["Al", 0.1169, 0.0118, 0.4775], ["O", 0.3217, 0.7518, 0.0848], ["O", 0.748, 0.8357, 0.7545], ["Al", 0.7062, 0.6262, 0.8101], ["Ti", 0.3595, 0.0895, 0.5491], ["Al", 0.3606, 0.3583, 0.5565], ["Ti", 0.8863, 0.1271, 0.5692], ["O", 0.4566, 0.7777, 0.362], ["Ti", 0.1748, 0.6283, 0.0577], ["O", 0.9109, 0.388, 0.8815], ["O", 0.6606, 0.2358, 0.897], ["O", 0.4311, 0.4139, 0.9064], ["Ti", 0.7444, 0.3631, 0.8927], ["Ti", 0.5293, 0.0947, 0.2467], ["O", 0.0307, 0.5785, 0.985], ["O", 0.624, 0.3803, 0.5007], ["O", 0.8572, 0.6341, 0.8196], ["Al", 0.8752, 0.9167, 0.751], ["O", 0.6645, 0.8276, 0.4792], ["Ti", 0.1165, 0.805, 0.6465], ["O", 0.5801, 0.1873, 0.3579], ["O", 0.7644, 0.4167, 0.2947], ["O", 0.6451, 0.7063, 0.9226], ["O", 0.4294, 0.2293, 0.5242], ["O", 0.3862, 0.0356, 0.6856], ["Ti", 0.6414, 0.4652, 0.3739], ["Ti", 0.6334, 0.8623, 0.8558], ["O", 0.052, 0.0891, 0.9674], ["O", 0.1326, 0.3534, 0.9944], ["O", 0.658, 0.0253, 0.862], ["O", 0.3514, 0.5942, 0.2441], ["O", 0.3731, 0.7567, 0.5699], ["O", 0.6059, 0.1613, 0.651], ["Ti", 0.3878, 0.7629, 0.7183], ["O", 0.5918, 0.1151, 0.1115], ["O", 0.7462, 0.7942, 0.234], ["O", 0.2085, 0.3373, 0.5818], ["O", 0.649, 0.613, 0.4199], ["O", 0.0065, 0.7749, 0.3406], ["O", 0.4995, 0.8484, 0.7831], ["Ti", 0.1135, 0.3494, 0.1842], ["Ti", 0.9689, 0.7125, 0.9103], ["O", 0.2482, 0.8469, 0.7454], ["O", 0.9647, 0.3922, 0.1307], ["Ti", 0.246, 0.8629, 0.0109], ["O", 0.8373, 0.662, 0.5785], ["O", 0.1824, 0.1087, 0.7685], ["O", 0.3071, 0.3663, 0.1534], ["O", 0.0909, 0.5292, 0.4166], ["Al", 0.2833, 0.996, 0.7834], ["Ti", 0.2237, 0.0833, 0.2113], ["O", 0.9319, 0.8876, 0.8915], ["Al", 0.0036, 0.4301, 0.987], ["O", 0.9148, 0.6017, 0.2344], ["O", 0.8307, 0.0546, 0.7049], ["O", 0.1443, 0.1952, 0.1501], ["O", 0.1381, 0.5177, 0.1864], ["O", 0.2639, 0.5324, 0.9867], ["O", 0.976, 0.908, 0.1623], ["O", 0.972, 0.0388, 0.485], ["O", 0.076, 0.6753, 0.579], ["O", 0.3182, 0.4268, 0.4246], ["Ti", 0.4847, 0.4949, 0.787], ["Ti", 0.3066, 0.377, 0.9941], ["Ti", 0.9582, 0.6152, 0.667], ["Ti", 0.7013, 0.1522, 0.766], ["O", 0.1286, 0.7688, 0.9689], ["O", 0.8235, 0.0609, 0.0332], ["Al", 0.3878, 0.7379, 0.2272], ["Ti", 0.8121, 0.4767, 0.1636], ["O", 0.3143, 0.9666, 0.9251], ["Al", 0.3354, 0.8387, 0.447], ["O", 0.8033, 0.2783, 0.7445], ["Al", 0.1653, 0.4053, 0.45], ["O", 0.2623, 0.8093, 0.3109], ["O", 0.2925, 0.2276, 0.939], ["O", 0.6536, 0.4824, 0.8315], ["Al", 0.6757, 0.0426, 0.0144], ["Ti", 0.9501, 0.9857, 0.0192], ["O", 0.1423, 0.0146, 0.3294], ["Ti", 0.1459, 0.2007, 0.906], ["O", 0.196, 0.9498, 0.1312], ["O", 0.7115, 0.5907, 0.1299], ["O", 0.4346, 0.4258, 0.6635], ["O", 0.0902, 0.2922, 0.787], ["O", 0.1206, 0.3233, 0.3328], ["O", 0.4, 0.6248, 0.7873], ["O", 0.5371, 0.7434, 0.1718], ["Ti", 0.6911, 0.6915, 0.5517], ["O", 0.1134, 0.7223, 0.1788], ["O", 0.1984, 0.1185, 0.5464], ["O", 0.5209, 0.4347, 0.2827], ["Ti", 0.0572, 0.6136, 0.2961], ["Ti", 0.6641, 0.7345, 0.0872], ["Al", 0.9481, 0.3356, 0.7377], ["O", 0.6542, 0.8906, 0.0218], ["O", 0.868, 0.7413, 0.0488], ["O", 0.371, 0.1092, 0.2316], ["Ti", 0.1158, 0.8581, 0.2651], ["O", 0.9663, 0.4665, 0.6663], ["O", 0.3848, 0.9826, 0.4487], ["O", 0.7683, 0.185, 0.4934], ["O", 0.5849, 0.9575, 0.2901], ["Ti", 0.6168, 0.2263, 0.503]]}, "structure_after_r2scan": {"lattice_angstrom": [[11.572, 0.073, -0.095], [0.073, 11.901, 0.202], [-0.095, 0.202, 11.68]], "sites_fractional": [["O", 0.051, 0.7092, 0.7778], ["O", 0.6254, 0.6516, 0.681], ["O", 0.9933, 0.8924, 0.6585], ["Ti", 0.8925, 0.7623, 0.1946], ["Al", 0.1429, 0.214, 0.6597], ["O", 0.1806, 0.8836, 0.511], ["O", 0.7551, 0.3922, 0.0433], ["Ti", 0.3644, 0.457, 0.2756], ["Ti", 0.6071, 0.8139, 0.3307], ["O", 0.9939, 0.2404, 0.6145], ["Al", 0.1143, 0.0153, 0.4747], ["O", 0.3215, 0.7502, 0.0862], ["O", 0.7487, 0.8452, 0.7529], ["Al", 0.7051, 0.6282, 0.8105], ["Ti", 0.3607, 0.0906, 0.5458], ["Al", 0.367, 0.3568, 0.56], ["Ti", 0.887, 0.1378, 0.5682], ["O", 0.4575, 0.7763, 0.3659], ["Ti", 0.1791, 0.6275, 0.0666], ["O", 0.9114, 0.3906, 0.8815], ["O", 0.6589, 0.2393, 0.8922], ["O", 0.4308, 0.4084, 0.9135], ["Ti", 0.7447, 0.3631, 0.8936], ["Ti", 0.5278, 0.0933, 0.2409], ["O", 0.0331, 0.5794, 0.9881], ["O", 0.6135, 0.3828, 0.4929], ["O", 0.8578, 0.6361, 0.8189], ["Al", 0.8779, 0.9218, 0.7477], ["O", 0.6692, 0.8266, 0.4742], ["Ti", 0.1175, 0.806, 0.6443], ["O", 0.5766, 0.1846, 0.3522], ["O", 0.7643, 0.416, 0.2974], ["O", 0.6452, 0.7091, 0.9201], ["O", 0.4304, 0.2297, 0.5213], ["O", 0.3886, 0.039, 0.6853], ["Ti", 0.639, 0.4708, 0.3683], ["Ti", 0.6341, 0.8663, 0.8523], ["O", 0.0557, 0.0848, 0.9697], ["O", 0.134, 0.3545, 0.9942], ["O", 0.6542, 0.0279, 0.8592], ["O", 0.3405, 0.599, 0.2487], ["O", 0.3686, 0.7557, 0.5717], ["O", 0.6102, 0.1657, 0.6461], ["Ti", 0.3885, 0.7595, 0.7203], ["O", 0.5907, 0.1132, 0.1051], ["O", 0.7447, 0.7896, 0.2297], ["O", 0.215, 0.3321, 0.5871], ["O", 0.6492, 0.615, 0.415], ["O", 0.0028, 0.7674, 0.3417], ["O", 0.4971, 0.8494, 0.7796], ["Ti", 0.1157, 0.347, 0.1895], ["Ti", 0.9705, 0.7127, 0.9104], ["O", 0.2499, 0.8493, 0.7454], ["O", 0.9647, 0.3947, 0.1309], ["Ti", 0.2439, 0.8617, 0.0113], ["O", 0.842, 0.6626, 0.574], ["O", 0.1867, 0.1087, 0.7728], ["O", 0.3022, 0.3624, 0.1627], ["O", 0.0868, 0.5226, 0.4245], ["Al", 0.2877, 0.994, 0.7833], ["Ti", 0.2179, 0.0776, 0.205], ["O", 0.9364, 0.8893, 0.8886], ["Al", 0.0048, 0.4337, 0.9871], ["O", 0.9131, 0.5979, 0.2346], ["O", 0.8356, 0.0614, 0.7054], ["O", 0.1375, 0.1958, 0.152], ["O", 0.1381, 0.5139, 0.1936], ["O", 0.2674, 0.5309, 0.998], ["O", 0.9735, 0.9019, 0.1629], ["O", 0.9689, 0.0485, 0.4847], ["O", 0.082, 0.6771, 0.5794], ["O", 0.3192, 0.4284, 0.4285], ["Ti", 0.4833, 0.4896, 0.7938], ["Ti", 0.3048, 0.3741, 0.0016], ["Ti", 0.9633, 0.6172, 0.6682], ["Ti", 0.7039, 0.1564, 0.7656], ["O", 0.126, 0.7673, 0.9723], ["O", 0.8236, 0.0565, 0.027], ["Al", 0.3871, 0.7379, 0.2316], ["Ti", 0.8121, 0.4733, 0.1633], ["O", 0.3182, 0.9631, 0.9269], ["Al", 0.3355, 0.8417, 0.4472], ["O", 0.8063, 0.2805, 0.7434], ["Al", 0.1658, 0.4008, 0.455], ["O", 0.2639, 0.8133, 0.3102], ["O", 0.2944, 0.2249, 0.9518], ["O", 0.6526, 0.4863, 0.8327], ["Al", 0.6735, 0.0377, 0.0121], ["Ti", 0.952, 0.981, 0.0168], ["O", 0.1361, 0.0121, 0.3253], ["Ti", 0.1486, 0.1982, 0.9099], ["O", 0.1897, 0.9455, 0.1287], ["O", 0.7115, 0.5889, 0.127], ["O", 0.439, 0.4224, 0.6683], ["O", 0.0918, 0.2895, 0.7886], ["O", 0.1235, 0.3197, 0.339], ["O", 0.4021, 0.6212, 0.7918], ["O", 0.5355, 0.7407, 0.174], ["Ti", 0.6931, 0.6903, 0.5464], ["O", 0.1151, 0.7181, 0.1863], ["O", 0.1967, 0.1166, 0.5466], ["O", 0.5168, 0.4443, 0.274], ["Ti", 0.0563, 0.6082, 0.3005], ["Ti", 0.6619, 0.7328, 0.0848], ["Al", 0.9502, 0.3389, 0.7378], ["O", 0.6523, 0.8885, 0.0195], ["O", 0.867, 0.7411, 0.0452], ["O", 0.3669, 0.1032, 0.2255], ["Ti", 0.1115, 0.8547, 0.2693], ["O", 0.9726, 0.4704, 0.669], ["O", 0.3844, 0.9828, 0.4495], ["O", 0.7711, 0.2002, 0.4852], ["O", 0.5817, 0.9555, 0.2842], ["Ti", 0.6157, 0.2296, 0.4951]]}, "run_times": ["r²SCAN and HSE06 on the channel's crystal in our DFT code (8 atoms): 120 s on 16 vCPUs (Intel Xeon).", "melt and quench of the insulator on the channel with PET-MAD, 10 runs (218 atoms): 597 to 5,434 s each on 16 vCPUs (AMD EPYC, Intel Xeon).", "r²SCAN relaxation of the stack in our DFT code, 10 runs (218 atoms): 135 to 480 s each on 16 vCPUs (AMD EPYC, Intel Xeon).", "melt, quench and vibrations of the glass with PET-MAD, on its energy's gradient, 6 runs (114 atoms): 4,438 to 4,756 s each on 4 vCPUs (AMD EPYC).", "r²SCAN relaxation of the glass in our DFT code, 6 runs (114 atoms): 216 to 550 s each on 16 vCPUs (AMD EPYC, Intel Xeon).", "levels of the glass in our DFT code, once with HSE06 and twice with dielectric-dependent PBE0, 6 runs (114 atoms): 362 to 529 s each on 16 vCPUs (AMD EPYC, Intel Xeon)."]}